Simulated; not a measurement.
{"formula": "BaCu2GeSe4", "space_group": "P3_121", "property": "point defect", "of": {"defect": "N on Se's site", "site": ["Se", "6c", 0.1054, 0.7706, 0.4965]}, "method": {"name": "r²SCAN+rVV10 supercell at one k-point, searched from several starting structures in PBEsol, corrected for its size, and set against HSE06's band edges", "program": "VASP 6.6.1, with our DFT code for the band edges and the permittivity, and pydefect 0.10.1 for the correction", "known_error": "Twenty-four acceptors' levels were 0.26 eV from measured ones on average, and mostly too deep; formation energies were 0.5 eV off for Schottky and Frenkel pairs, nearly all in halides, and a like calculation of neutral oxygen vacancies was 0.8 eV off."}, "notes": ["N₂ is taken as no richer than at 1000 K and 1 bar, and all else is at 0 K.", "The remaining notes are on the crystal's structure and ground state.", "r²SCAN+rVV10 puts Cu's and Ag's filled d levels too high, so such a compound's gap is typically 0.6 to 1.1 eV too narrow, and can close."], "caution": "Some of these results are doubtful; see the notes after them.", "values": {"host_band_gap_eV": 1.67, "stable_charges": [0, -1], "transition_levels": [{"charges": "0/-1", "above_valence_band_eV": 0.52, "below_conduction_band_eV": 1.15}], "formation_energy_with_fermi_level_at_valence_band_top_eV": {"0": 2.79, "-1": 3.31}, "formation_energy_with_fermi_level_in_mid_gap_eV": 2.48, "growth_for_these_energies": {"favours_the_defect": "most", "chemical_potentials_from_elements_at_0_K_eV": {"N": -1.03, "Se": -0.6}, "in_equilibrium_with": ["the phases into which the crystal would decompose, in its place", "elemental Cu", "elemental Ge", "N₂ gas at 1000 K and 1 bar", "solid Cu₃GeSe₄ from OQMD"]}, "unpaired_electrons": {"0": 1, "-1": 0}}, "structure": {"cell": {"a": 6.493, "c": 16.159}, "sites": [["Ba", "3a", 0.4508, 0, "1/3"], ["Cu", "6c", 0.0752, 0.4289, 0.4217], ["Ge", "3b", 0.2866, 0, "5/6"], ["Se", "6c", 0.0372, 0.5317, 0.0517], ["Se", "6c", 0.1054, 0.7706, 0.4965]], "relaxed_in": "r²SCAN+rVV10", "starting_structure": "a calculated one from the Materials Project"}, "ground_state": {"method": "r²SCAN+rVV10", "program": "our DFT code", "energy_above_hull_meV_per_atom": 10, "magnetic_order": "none"}, "notes_on_the_results": {"notes": ["Charges from +1 to −1 were calculated, in a supercell of 72 atoms whose images lie 11.2 Å apart. There, at one mean-value k-point, away from Γ, VASP relaxed nine defect structures with PBEsol, and then, with r²SCAN+rVV10, the best at each charge that the defect held. A relaxation stops, often at its first step in the second functional, once it is predicted to gain under 4 meV more in the first or 8 meV in the second, and that gain is counted. One that runs out of steps may have up to 50 meV left. The size correction (after Kumagai and Oba) uses a static permittivity of 11.7 to 11.9 by axis. Of two sites it is on the one that is lowest at a charge of −1, by 0.12 eV in PBEsol. Its other charges were started only there, and on another site its levels may differ.", "Aligned by the mean electrostatic potential, HSE06's valence-band top lies 0.51 eV below r²SCAN+rVV10's, and its conduction-band bottom 0.28 eV above r²SCAN+rVV10's, whose gap is 0.87 eV with the supercell's settings. Unless it is said below, a deep level stays put while those edges move, so its depth changes by that edge's shift.", "At a charge of −1, it has 1 Ge at 1.82 Å, 2 Cu at 1.96 Å and 2 Ba at 3.05 to 3.11 Å, where Se had 1 Ge at 2.38 Å, 2 Cu at 2.44 Å and 2 Ba at 3.30 Å. At a charge of 0, with one unpaired electron and 46% of the atoms' spin on one N and two Cu, it has 1 Ge at 1.84 Å, 2 Cu at 1.94 Å and 2 Ba at 3.10 to 3.26 Å, where Se had 1 Ge at 2.38 Å, 2 Cu at 2.44 Å and 2 Ba at 3.30 Å.", "These energies put the crystal 10 meV per atom above its competing phases of other formulas, which is within the functional's error, so it is taken as level with them, which narrows the chemical potentials' range or fixes them.", "The following capture's numbers are only for information, and aren't settled, since its level may in truth be shallow. At a charge of 0 the defect can capture an electron from the conduction-band bottom, which frees 1.15 eV. The atoms then move, by 2.1 amu^½ Å in mass-weighted distance, and give 0.11 eV to phonons, so the emission peaks at 1.04 eV. Of that relaxation, 0.05 eV is the correction for the cell's size, mostly for the ions' polarisation beyond it. The motion and its forces are only those within the cell. They relax too little within the cell for the phonons' energy to be told from noise, but by a classical estimate the band is 0.18 eV wide at half its height at 300 K. As it came, that energy is 26 meV, for a Huang–Rhys factor of 4.3, which is only for information. The two states' parabolas cross 2.4 eV up, which is the classical barrier to capture without light. Any error in HSE06's gap passes into these energies.", "The depth of the level (0/−1) is nearly all the valence-band top's move to HSE06's and the size correction, so it may in truth be shallow. Only the nearest neighbours are listed, so longer bonds may be left out."]}, "run_times": {"this_property": ["Our DFT code, r²SCAN single point, 2 runs (24 atoms): 37 s (36 k-points) and 69 s (72 k-points) on 4 vCPUs (AMD EPYC).", "Our DFT code, r²SCAN single point with band energies, 2 runs (24 atoms, 50 k-points): 24 s (bands at 7 k-points) and 50 s (bands at 51 k-points) on 16 vCPUs (AMD EPYC).", "Our DFT code, r²SCAN single point with band energies (24 atoms, 50 k-points, bands at 3 k-points): 61 s on 4 vCPUs (AMD EPYC).", "Our DFT code, HSE06 single point with band energies (24 atoms, 36 k-points, bands at 3 k-points): 4.2 min on 32 vCPUs (AMD EPYC).", "Our DFT code, r²SCAN single point with band energies (24 atoms, 50 k-points, bands at 4 k-points): 36 s on 4 vCPUs (AMD EPYC).", "Our DFT code, r²SCAN DFPT Γ-point phonons, permittivity and Born charges with their ground state (24 atoms, 50 k-points, 147-point k-mesh for the density and further k-points of its own for the field's response): 8.6 min on 16 vCPUs (AMD EPYC).", "pydefect, finite-size charge corrections, 15 runs: 2 to 4 s each on 4 vCPUs, summing to 41 s.", "Its runs, timed or not, include those on the perfect crystal, and any on an element, but not those behind its hull of competing phases."]}}